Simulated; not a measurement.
{"formula": "LiCuVO4", "space_group": "Imma", "property": "refractive index and optical absorption", "method": {"name": "r²SCAN by independent particles, moved to HSE06's gap, without excitons, local fields, phonons or spin–orbit coupling", "program": "dft", "known_error": "We have no test on magnets, and in our tests on 54 other crystals with direct gaps over 1.2 eV, it missed the refractive index measured below the gap by 3% on average."}, "notes": ["The onsets share the error of HSE06's gap. In our tests on nine magnetic oxides of copper, HSE06's gap was always wider than the measured one, by 1.4 eV on average.", "The remaining notes are on the crystal's structure and ground state.", "r²SCAN can choose the wrong magnetic order, or give one to a crystal that really has none."], "caution": "Some of these results are doubtful; see the notes after them.", "structure": {"cell": {"a": 5.739, "b": 5.638, "c": 8.763}, "sites": [["Li", "4a", 0, 0, 0], ["Cu", "4c", 0.25, 0.25, 0.25], ["V", "4e", 0, 0.25, 0.6336], ["O", "8h", 0, 0.0134, 0.251], ["O", "8i", 0.2363, 0.25, 0.5231]], "relaxed_in": "r²SCAN", "starting_structure": "a calculated one from the Materials Project"}, "values": {"refractive_index_at_long_wavelengths": 2.11, "electronic_permittivity": 4.45, "refractive_index_at_589_nm": 2.17, "refractive_index_at_589_nm_by_polarisation": {"along a": 2.26, "along b": 2.19, "along c": 2.07}, "birefringence_at_long_wavelengths": 0.164, "birefringence_at_589_nm": 0.186, "abbe_number": 24, "onset_of_direct_absorption_at_1_per_μm_eV": 3.78, "onset_above_band_gap_eV": 0.46, "onset_of_direct_absorption_at_10_per_μm_eV": 4.05, "direct_absorption_at_589_nm_per_μm": 0, "efficiency_of_an_ideal_solar_cell_0.5_μm_thick_by_direct_absorption_percent": 0.6}, "ground_state": {"method": "r²SCAN", "program": "dft", "energy_above_hull_meV_per_atom": 5, "magnetic_order": "antiferromagnetic"}, "notes_on_the_results": {"notes": ["Every transition is moved up by 2.37 eV, which makes the least direct gap 3.46 eV, as in HSE06. The band gap in HSE06 is 3.32 eV, and without phonons nothing is absorbed between the two.", "The transition across r²SCAN's least direct gap is forbidden or nearly so: its Kane energy 2|p|²/m is under 0.01 eV. No transition at that point up to 3.0 eV higher has a mean Kane energy of 1 eV.", "Direct absorption that is under 1 per μm, but can still matter in a thick piece, begins at the least direct gap of 3.46 eV.", "Some polarisation reaches 1 per μm at 3.74 eV, and at 3.83 eV all of them do, a spread of 0.09 eV. By axis, it is first reached at 3.78 eV along a, 3.83 eV along b and 3.76 eV along c.", "Up to 10 eV, the mean ε₂, smoothed, has peaks of 1.7 at 4.2 eV, 4.6 at 5.6 eV, 7.3 at 7.2 eV and 5.2 at 9.0 eV.", "The shift exceeds the gap that it corrects, so the strength of the absorption near the edge is uncertain. Where that absorption is strong, the index is uncertain too, even at long wavelengths. In a magnet one shift for all transitions is crude, and those within an ion's own shell, which colour many such crystals, are missing.", "The order of its spins splits polarisations that the given structure makes alike, so the spread of the onsets is unsure, and the birefringence may owe something to that order.", "The remaining notes are on the crystal's structure and ground state.", "The crystal's relaxation moved far from the starting structure.", "Learned potentials relaxed some other structures of this formula and put them higher, and DFT didn't calculate them, so one may still be lower.", "Without a U, the gap in r²SCAN of a compound with moments on an open d shell can be several times too narrow."]}, "run_times": {"this_property": ["HSE06 single point with band energies (28 atoms, 24 k-points, bands at 3 k-points, spin-polarised): 1.7 min on 16 vCPUs (AMD EPYC).", "r²SCAN single point with independent-particle optics, 2 runs (28 atoms, 192 k-points, spin-polarised): 2.1 min (1 k-point for the optics, 54 empty bands) and 24 min (89 empty bands) on 16 vCPUs (AMD EPYC).", "Together these used 7.5 vCPU-hours."]}}